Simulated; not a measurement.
{"series": "Loss of OAc from MCl2(OAc) as a radical, in the gas", "what_changes": "the central atom, M", "about": "These values are gathered from the members' own records, and the series may have further members that aren't given here. A pair of members is compared in the methods that have both. The methods disagree on it if two put it in opposite orders, each by more than any stated margin, and it's otherwise too close to tell if one is within that margin. Signs are counted likewise. A percentage is null where the mean size is within the margin. Agreement between methods doesn't show that they're right.", "quantities": [{"quantity": "the reaction's enthalpy at 298 K, in kJ/mol", "methods_and_checks": ["Single points, in Gaussian bases, on PBE0-D3(BJ) structures, with shared vibrational and spin–orbit terms. CCSD(T) is in a triple-zeta basis, with MP2's correction to quadruple zeta. A member may never have been made. The check that follows covers only the members that are marked as within it. On 36 measured main-group bond enthalpies (nearly all to H, halogens or alkyls, and none of them to Ga or In), ωB97M-V is off by a mean of 10 kJ/mol (3.1%), and passes the marks that were set beforehand."], "members": [{"member": "AlCl2(OAc)", "note": "The DFT code warned of OAc in CCSD(T) (other roots, reference not lowest), so that method's value is less sure.", "ωB97M-V": 587.1, "PBE0-D3(BJ)": 546.6, "r²SCAN-D4": 535.0, "ωB97M(2)": 576.5, "CCSD(T)": 582.8}, {"member": "GaCl2(OAc)", "note": "The DFT code warned of OAc in CCSD(T) (other roots, reference not lowest), so that method's value is less sure.", "ωB97M-V": 448.5, "PBE0-D3(BJ)": 421.3, "r²SCAN-D4": 408.7, "ωB97M(2)": 453.7, "CCSD(T)": 458.5}, {"member": "InCl2(OAc)", "note": "The DFT code warned of OAc in CCSD(T) (other roots, reference not lowest), so that method's value is less sure.", "ωB97M-V": 402.7, "PBE0-D3(BJ)": 369.6, "r²SCAN-D4": 358.3, "ωB97M(2)": 403.5, "CCSD(T)": 401.7}], "agreement": {"margin": 4.0, "all methods": {"on_each_member's_sign": {"agree": 3, "disagree": 0}, "on_each_pair's_order": {"agree": 3, "disagree": 0}}, "PBE0-D3(BJ) against ωB97M-V": {"on_each_member's_sign": {"agree": 3, "disagree": 0}, "on_each_pair's_order": {"agree": 3, "disagree": 0}, "mean_difference": -33.6, "mean_absolute_difference_as_percent_of_the_mean_size": 7.0, "mean_absolute_difference_in_changes_between_members_as_percent_of_their_mean_size": 7.2}, "r²SCAN-D4 against ωB97M-V": {"on_each_member's_sign": {"agree": 3, "disagree": 0}, "on_each_pair's_order": {"agree": 3, "disagree": 0}, "mean_difference": -45.4, "mean_absolute_difference_as_percent_of_the_mean_size": 9.5, "mean_absolute_difference_in_changes_between_members_as_percent_of_their_mean_size": 6.7}, "ωB97M(2) against ωB97M-V": {"on_each_member's_sign": {"agree": 3, "disagree": 0}, "on_each_pair's_order": {"agree": 3, "disagree": 0}, "mean_difference": -1.53, "mean_absolute_difference_as_percent_of_the_mean_size": 1.2, "mean_absolute_difference_in_changes_between_members_as_percent_of_their_mean_size": 8.6}, "CCSD(T) against ωB97M-V": {"on_each_member's_sign": {"agree": 3, "disagree": 0}, "on_each_pair's_order": {"agree": 3, "disagree": 0}, "mean_difference": 1.57, "mean_absolute_difference_as_percent_of_the_mean_size": 1.1, "mean_absolute_difference_in_changes_between_members_as_percent_of_their_mean_size": 7.8}}}]}